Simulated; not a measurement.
{"series": "Loss of CO from MMe3(CO) as a neutral molecule, in the gas", "what_changes": "the central atom, M", "about": "These values are gathered from the members' own records, and the series may have further members that aren't given here. A pair of members is compared in the methods that have both. The methods disagree on it if two put it in opposite orders, each by more than any stated margin, and it's otherwise too close to tell if one is within that margin. Signs are counted likewise. A percentage is null where the mean size is within the margin. Agreement between methods doesn't show that they're right.", "quantities": [{"quantity": "the reaction's enthalpy at 298 K, in kJ/mol", "methods_and_checks": ["Single points, in Gaussian bases, on PBE0-D3(BJ) structures, with shared vibrational and spin–orbit terms. CCSD(T) is in a triple-zeta basis, with MP2's correction to quadruple zeta. A member may never have been made. The check that follows covers only the members that are marked as within it. On 25 measured binding enthalpies of neutral ligands (mostly CO on transition metals, and amines and ethers on group 13), ωB97M-V is off by a mean of 13 kJ/mol (12%), and misses the marks that were set beforehand."], "members": [{"member": "AuMe3(CO)", "note": "It's within the check.", "ωB97M-V": 93.4, "PBE0-D3(BJ)": 108.8, "r²SCAN-D4": 116.7, "ωB97M(2)": 101.2, "CCSD(T)": 89.8}, {"member": "BMe3(CO)", "note": "It's within the check.", "ωB97M-V": 3.1, "PBE0-D3(BJ)": 32.7, "r²SCAN-D4": 35.4, "ωB97M(2)": 6.7, "CCSD(T)": 3.3}, {"member": "AlMe3(CO)", "note": "It's within the check.", "ωB97M-V": 25.8, "PBE0-D3(BJ)": 36.0, "r²SCAN-D4": 39.7, "ωB97M(2)": 27.3, "CCSD(T)": 26.6}, {"member": "GaMe3(CO)", "note": "It's within the check.", "ωB97M-V": 14.3, "PBE0-D3(BJ)": 18.6, "r²SCAN-D4": 21.2, "ωB97M(2)": 16.5, "CCSD(T)": 15.7}, {"member": "InMe3(CO)", "note": "It's within the check.", "ωB97M-V": 15.9, "PBE0-D3(BJ)": 17.1, "r²SCAN-D4": 18.8, "ωB97M(2)": 16.9, "CCSD(T)": 16.1}], "agreement": {"margin": 4.0, "all methods": {"on_each_member's_sign": {"agree": 4, "disagree": 0, "too_close_to_tell": 1}, "on_each_pair's_order": {"agree": 6, "disagree": 2, "too_close_to_tell": 2}}, "PBE0-D3(BJ) against ωB97M-V": {"on_each_member's_sign": {"agree": 4, "disagree": 0, "too_close_to_tell": 1}, "on_each_pair's_order": {"agree": 6, "disagree": 2, "too_close_to_tell": 2}, "mean_difference": 12.1, "mean_absolute_difference_as_percent_of_the_mean_size": 39.8, "mean_absolute_difference_in_changes_between_members_as_percent_of_their_mean_size": 35.3}, "r²SCAN-D4 against ωB97M-V": {"on_each_member's_sign": {"agree": 4, "disagree": 0, "too_close_to_tell": 1}, "on_each_pair's_order": {"agree": 7, "disagree": 2, "too_close_to_tell": 1}, "mean_difference": 15.9, "mean_absolute_difference_as_percent_of_the_mean_size": 52.0, "mean_absolute_difference_in_changes_between_members_as_percent_of_their_mean_size": 39.1}, "ωB97M(2) against ωB97M-V": {"on_each_member's_sign": {"agree": 4, "disagree": 0, "too_close_to_tell": 1}, "on_each_pair's_order": {"agree": 9, "disagree": 0, "too_close_to_tell": 1}, "mean_difference": 3.22, "mean_absolute_difference_as_percent_of_the_mean_size": 10.6, "mean_absolute_difference_in_changes_between_members_as_percent_of_their_mean_size": 8.2}, "CCSD(T) against ωB97M-V": {"on_each_member's_sign": {"agree": 4, "disagree": 0, "too_close_to_tell": 1}, "on_each_pair's_order": {"agree": 9, "disagree": 0, "too_close_to_tell": 1}, "mean_difference": -0.2, "mean_absolute_difference_as_percent_of_the_mean_size": 4.1, "mean_absolute_difference_in_changes_between_members_as_percent_of_their_mean_size": 5.5}}}, {"quantity": "the length of the bond that breaks, in Å", "methods_and_checks": ["Relaxed in PBE0-D3(BJ), in the DFT code. On 33 measured gas-phase bond lengths, PBE0-D3(BJ) is off by a mean of 0.009 Å (0.5%), and passes the marks that were set beforehand."], "members": [{"member": "AuMe3(CO)", "PBE0-D3(BJ)": 1.972}, {"member": "BMe3(CO)", "PBE0-D3(BJ)": 1.552}, {"member": "AlMe3(CO)", "PBE0-D3(BJ)": 2.212}, {"member": "GaMe3(CO)", "PBE0-D3(BJ)": 2.413}, {"member": "InMe3(CO)", "PBE0-D3(BJ)": 2.736}]}]}